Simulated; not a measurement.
{"formula": "Sr3PbS4", "space_group": "Pmmm", "property": "effective masses", "method": {"name": "r²SCAN+rVV10 without spin–orbit coupling or phonons, as the bare bands' conductivity masses, averaged over each edge's carriers at 300 K", "program": "The DFT code and BoltzTraP2 26.3.1", "known_error": "Without spin–orbit coupling, masses in compounds of Tl, Pb, Bi, Po or At can be far off, and in our tests on two lead chalcogenides were about four times the measured ones or more."}, "notes": ["A carrier's mass is the harmonic mean over directions.", "The distance to the next band is the least at one k-point, among the states within 0.1 eV of the edge.", "Spin–orbit coupling on its heavy atoms can change the masses markedly.", "Coordinates of k are in the reciprocal axes of the conventional cell.", "The remaining notes are on the crystal's structure and ground state.", "The gap in r²SCAN+rVV10 is typically 20 to 30% too narrow, by our tests.", "With spin–orbit coupling a gap in r²SCAN+rVV10 is usually too narrow, so it needn't be nearer the real one than the gap without."], "caution": "The crystal's structure or ground state is in some doubt; see the notes after the results.", "values": {"electron_mass_mₑ": 0.28, "electron_masses_by_direction_mₑ": {"along b": 0.099, "along a": 2.2, "along c": 5.3}, "electron_density_of_states_mass_mₑ": 1.6, "effective_density_of_conduction_states_at_300_K_per_cm3": 4.9e+19, "conduction_bottom_at": "zone-boundary point k = (0.5, 0.5, 0)", "distance_to_the_next_conduction_band_eV": 0.02, "hole_mass_mₑ": 0.47, "hole_masses_by_direction_mₑ": {"along b": 0.22, "along c": 0.91, "along a": 1.3}, "hole_density_of_states_mass_mₑ": 0.58, "effective_density_of_valence_states_at_300_K_per_cm3": 1.1e+19, "valence_top_at": "zone-boundary point k = (0, 0.5, 0.5)", "distance_to_the_next_valence_band_eV": 0.97}, "structure": {"cell": {"a": 4.244, "b": 5.993, "c": 8.496}, "sites": [["Sr", "1a", 0, 0, 0], ["Sr", "2t", 0.5, 0.5, 0.2515], ["Pb", "1c", 0, 0, 0.5], ["S", "1e", 0, 0.5, 0], ["S", "1g", 0, 0.5, 0.5], ["S", "2s", 0.5, 0, 0.2486]], "relaxed_in": "r²SCAN+rVV10", "starting_structure": "a calculated one from the Materials Project"}, "ground_state": {"method": "r²SCAN+rVV10", "program": "dft", "energy_above_hull_meV_per_atom": 8, "magnetic_order": "none"}, "notes_on_the_results": {"notes": ["The remaining notes are on the crystal's structure and ground state.", "The crystal lies 8 meV per atom above another structure of this formula, one from our own calculations in space group Pm-3m."]}, "run_times": {"this_property": ["r²SCAN+rVV10 single point with band energies (8 atoms, 54 k-points, bands at 54 k-points): 15 s on 4 vCPUs (Intel Xeon).", "r²SCAN+rVV10 single point with band energies, 5 runs (8 atoms, 54 k-points): from 5 s (bands at 252 k-points) to 8 s (bands at 320 k-points) on 16 vCPUs (AMD EPYC), summing to 37 s.", "BoltzTraP2, band interpolation and Boltzmann transport (8 atoms, 4 bands, 775 irreducible k-points): 24 s on 4 vCPUs (Intel Xeon).", "Together these used 12 vCPU-minutes."]}}